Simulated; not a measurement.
{"formula": "TlBiNiCl6", "space_group": "P312", "property": "refractive index and optical absorption", "method": {"name": "r²SCAN+U+rVV10 by independent particles, moved to HSE06's gap, without excitons, local fields, phonons or spin–orbit coupling", "program": "dft", "known_error": "We have no test on magnets, and in our tests on 54 other crystals with direct gaps over 1.2 eV, it missed the refractive index measured below the gap by 3% on average."}, "notes": ["In a magnet one shift for all transitions is crude, and those within an ion's own shell, which colour many such crystals, are missing. If p, d or f levels of Tl and Bi form a band edge, spin–orbit coupling mixes them, which can brighten a weak or forbidden transition, though not one that parity forbids.", "Spin–orbit coupling, which is left out, narrows the band gap by an estimated 0.16 eV, and may move the onsets by as much.", "The onsets share the error of HSE06's gap. In our tests on 44 magnetic insulators of 3d metals, HSE06 missed the measured gap, mostly an edge of absorption, by 0.7 eV on average, and was usually too wide.", "The remaining notes are on the crystal's structure and ground state.", "In our tests on five chlorides and bromides, the gap in r²SCAN with a U was up to 1.5 eV too narrow.", "With spin–orbit coupling a gap in r²SCAN+U+rVV10 is usually too narrow, so it needn't be nearer the real one than the gap without.", "r²SCAN+U+rVV10 can choose the wrong magnetic order, or give one to a crystal that really has none."], "caution": "Some of these results are doubtful; see the notes after them.", "structure": {"cell": {"a": 6.691, "c": 6.778}, "sites": [["Tl", "1a", 0, 0, 0], ["Bi", "1d", "1/3", "2/3", 0.5], ["Ni", "1f", "2/3", "1/3", 0.5], ["Cl", "6l", 0.385, 0.0331, 0.7135]], "relaxed_in": "r²SCAN+U+rVV10 (U = 2.4 eV on Ni)", "starting_structure": "a calculated one from the Alexandria database"}, "values": {"refractive_index_at_long_wavelengths": 1.96, "electronic_permittivity": 3.83, "refractive_index_at_589_nm": 2.02, "refractive_index_at_589_nm_by_polarisation": {"across c": 2.03, "along c": 2.0}, "birefringence_at_long_wavelengths": 0.035, "birefringence_at_589_nm": 0.037, "abbe_number": 21, "onset_of_direct_absorption_at_1_per_μm_eV": 3.74, "onset_above_band_gap_eV": 0.12, "onset_of_direct_absorption_at_10_per_μm_eV": 4.8, "direct_absorption_at_589_nm_per_μm": 0, "efficiency_of_an_ideal_solar_cell_0.5_μm_thick_by_direct_absorption_percent": 0.4}, "ground_state": {"method": "r²SCAN+U+rVV10", "program": "dft", "energy_above_hull_meV_per_atom": 53, "magnetic_order": "antiferromagnetic"}, "notes_on_the_results": {"notes": ["Every transition is moved up by 0.82 eV, which makes the least direct gap 3.69 eV, as in HSE06. The band gap in HSE06 is 3.62 eV, and without phonons nothing is absorbed between the two.", "The transition across r²SCAN+U+rVV10's least direct gap is weak: its Kane energy 2|p|²/m is 0.02 eV, as a mean over polarisations (0.03 across c and 0.02 along c). The first transition at that point whose mean Kane energy is 1 eV or more lies 0.94 eV higher.", "The polarisations' onsets lie close together: their spread, from where one reaches 1 per μm to where all do, is 0.07 eV.", "Up to 11 eV, the mean ε₂, smoothed by 0.1 eV, has peaks of 0.45 at 3.9 eV, 6.0 at 5.7 eV and 6.1 at 6.7 eV.", "The order of its spins splits polarisations that the given structure makes alike, so the spread of the onsets is unsure, and the birefringence may owe something to that order."]}, "run_times": {"this_property": ["HSE06 single point with band energies (18 atoms, 18 k-points, bands at 6 k-points, spin-polarised): 3.0 min on 16 vCPUs (Intel Xeon).", "r²SCAN+U+rVV10 single point with independent-particle optics (18 atoms, 96 k-points, 191 bands, k·p interpolation between the k-points, spin-polarised): 3.9 min on 16 vCPUs (Intel Xeon).", "r²SCAN+U+rVV10 single point with independent-particle optics (18 atoms, 96 k-points, 1 k-point for the optics, 49 empty bands, spin-polarised): 2.4 min on 16 vCPUs (Intel Xeon).", "Together these used 2.5 vCPU-hours."]}}